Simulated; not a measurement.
{"formula": "MgPt2In4", "space_group": "R-3m", "property": "electric field gradients and quadrupole couplings", "method": {"name": "r²SCAN", "program": "dft", "known_error": "In our tests on 74 crystals, 83 quadrupole couplings of various elements lay typically 10% from the measured ones, and within 25% four times in five, though small ones can be far off."}, "notes": ["Spin–orbit coupling is left out, which can move the gradients at and beside Pt and In. In our tests it moved some heavy elements' by next to nothing, and Bi's in Bi₂Se₃ by over half."], "caution": "Some of these results are doubtful; see the notes after them.", "values": {"sites": null}, "structure": {"cell": {"a": 4.493, "c": 27.46}, "sites": [["Mg", "3a", 0, 0, 0], ["Pt", "6c", 0, 0, 0.0972], ["In", "6c", 0, 0, 0.1995], ["In", "6c", 0, 0, 0.3981]], "relaxed_in": "r²SCAN", "starting_structure": "a calculated one from the Alexandria database"}, "ground_state": {"method": "r²SCAN", "program": "dft", "energy_above_hull_meV_per_atom": 61, "magnetic_order": "none"}, "notes_on_the_results": {"notes": ["The gradients are for atoms at rest. Vzz is the tensor's principal value of largest size, in 10²¹ V/m², and η its asymmetry. A site's number counts its element's sites in the structure's order. None is given as a value, since a gradient at Pt didn't settle.", "The gradient at Pt didn't settle, since its Vzz of about +0.02 changes by 0.63 on a coarser mesh of k-points.", "Vzz at other sites: Mg −3.83, In1 +1.09, In2 +14.3.", "At another element's site that isn't called unsure, a coarser mesh of k-points may change the gradient by up to a quarter, or by 0.04 × 10²¹ V/m² where it is small."]}, "run_times": {"this_property": ["r²SCAN single point with electric field gradients (7 atoms, 2,700 k-points, 800 eV cutoff): 33 s on 16 vCPUs (AMD EPYC).", "r²SCAN single point with electric field gradients (7 atoms, 1,372 k-points, 800 eV cutoff): 53 s on 4 vCPUs (Intel Xeon).", "Together these used 12 vCPU-minutes."]}}